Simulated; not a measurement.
{"formula": "Y2IrAg", "space_group": "Fm-3m", "property": "Mössbauer parameters", "of": {"nucleus": "193Ir"}, "method": {"name": "r²SCAN", "program": "dft", "known_error": "In our tests its isomer shifts missed 7 measured ones by 0.12 mm/s on average, of a range of 2.5, but none was in an alloy."}, "notes": ["The parameters are for atoms at rest. They are calculated with harder PAW data than usual. Velocities are for the γ ray of 73 keV.", "The isomer shift is against Ir metal, from the density at the nucleus by a straight line that is fitted to the measured shifts of 7 sites. So few sites make the known error itself unsure, and five of them are complex ions, which we calculated in salts of our own choice.", "The values leave out spin–orbit coupling."], "structure": {"cell": {"a": 7.007}, "sites": [["Y", "8c", 0.25, 0.25, 0.25], ["Ir", "4a", 0, 0, 0], ["Ag", "4b", 0.5, 0.5, 0.5]], "relaxed_in": "r²SCAN", "starting_structure": "a calculated one from the Open Quantum Materials Database"}, "values": {"sites": {"Ir": {"isomer_shift_mm_per_s": 1.79, "quadrupole_splitting_mm_per_s": 0}}}, "ground_state": {"method": "r²SCAN", "program": "dft", "energy_above_hull_meV_per_atom": 15, "magnetic_order": "none"}, "notes_on_the_results": {"notes": ["By Löwdin's projections, Ir's d orbitals hold 8.17 electrons. These counts move charge from anions to cations, so they compare only between sites with like neighbours, and to about 0.03 electron."]}, "run_times": {"this_property": ["r²SCAN single point with electric field gradients, 2 runs (4 atoms, 800 eV cutoff): 24 s (17×17×17 k-mesh) and 49 s (23×23×23 k-mesh) on 4 vCPUs (AMD EPYC).", "r²SCAN single point (4 atoms, 14×14×14 k-mesh): 9 s on 4 vCPUs (AMD EPYC).", "Together these used 5.5 vCPU-minutes."]}}